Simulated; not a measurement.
{"formula": "ZnGa4Al5", "space_group": "Pmmm", "property": "Bader charges", "method": {"name": "r²SCAN, with Bader's analysis of the density", "program": "our DFT code", "known_error": "In our tests on over 100 crystals, our DFT code's and VASP's mean charges of an element differed by 0.01 e in the median, and by about 0.3 e at most, in perchlorates, where our DFT code's match a calculation with all the electrons."}, "notes": ["A Bader charge is not an oxidation state: in a salt it's usually smaller, and in an alloy it also counts how the atoms share the space.", "Our own script averages the atoms' charges, and gives any maximum of the density on a bond between two like atoms of a non-metal or metalloid to those atoms.", "Electrons between the atoms, as in an electride, count as an atom's unless the density has a maximum there."], "structure": {"cell": {"a": 2.844, "b": 2.88, "c": 19.866}, "sites": [["Zn", "1a", 0, 0, 0], ["Ga", "2q", 0, 0, 0.1971], ["Ga", "2q", 0, 0, 0.3993], ["Al", "1h", 0.5, 0.5, 0.5], ["Al", "2t", 0.5, 0.5, 0.095], ["Al", "2t", 0.5, 0.5, 0.2981]], "relaxed_in": "r²SCAN", "starting_structure": "a calculated one from the Alexandria database"}, "values": {"mean_charges_e": {"Zn": -0.51, "Ga": -0.53, "Al": 0.53}, "mean_basin_volumes_Å3": {"Zn": 17.0, "Ga": 18.8, "Al": 14.1}}, "ground_state": {"method": "r²SCAN", "program": "our DFT code", "energy_above_hull_meV_per_atom": 89, "magnetic_order": "none"}, "notes_on_the_results": {"notes": ["The remaining notes are on the crystal's structure and ground state.", "The crystal's structure is within 0.1 Å of space group P4/mmm.", "The crystal's relaxation began in space group P-1 with 10 atoms in the primitive cell, and ended within 0.03 Å of the higher symmetry of space group Pmmm."]}, "run_times": {"this_property": ["Our DFT code, r²SCAN single point with Bader charges (10 atoms, 560 k-points): 18 s on 16 vCPUs (AMD EPYC)."]}}